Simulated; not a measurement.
{"material": "amorphous Ge₀.₇Ta₀.₃O₂.₁₅ on Ge", "family": "amorphous insulators on silicon, germanium and other cubic channels", "design": {"channel": "Ge", "host": "Ge", "guest": "Ta", "share": 0.3, "nitrogen": 0}, "what": "band alignment of amorphous Ge₀.₇Ta₀.₃O₂.₁₅ and Ge(001), as the mean of 10 stacks", "method": "A stack is periodic, with two abrupt interfaces on Ge(001), and has no native oxide, interlayer, hydrogen or fixed charge. The insulator has just enough extra anions to take the electrons of the faces' cut bonds. The insulator was melted and quenched between the faces by the learned potential PET-MAD, with every mass set to 25 u, under restraints that keep the channel whole, its back bonds free of anions, the anions apart and the film unpolarised. Then r²SCAN relaxed it for up to about eight steps at one k-point, with the channel's inner planes held, and lined up the two sides by the potentials at their atoms. The insulator's edges are medians over 6 cells of the glass alone, which PET-MAD quenched and r²SCAN relaxed. They are from PBE0 with 1/ε∞ of exact exchange, in one snapshot of PET-MAD's zero-point and 300 K vibrations. The channel's edges are HSE06's at r²SCAN's lattice, with the valence edge raised as spin–orbit coupling raises r²SCAN's. The code is our DFT code, but for the channel's lattice and spin–orbit shift and the glass's ε∞, which are VASP's. The optical permittivity is from r²SCAN in VASP.", "check_against_measurements": {"summary": "This method failed its check, against internal photoemission from one group on 12 channels and photoemission from seven groups on silicon. Between channels, a change in the insulator's conduction edge over the channel's valence edge was 0.68 eV off (root mean square), where 0.5 was allowed and predicting no change gives 0.70. A change of insulator was 0.69 eV off for electrons, against 0.64, and 0.87 for holes, against 0.92. Without silica, both were about twice as far off as predicting no change. Against internal photoemission, the conduction edges of insulators other than silica lay 0.5 eV too low on silicon, on average, and 0.5 eV too high on germanium. Barriers for holes were 0.7 eV too high on average, and Al₂O₃'s and HfO₂'s on silicon 0.9 to 2.3 eV too high. Nine of the alloy channels weren't compared, SiGe among them. The channel's gap, which the barrier for electrons subtracts, is unchecked, as are the density, the permittivity and the bonds.", "properties": {}}, "caveats": ["The potential feels no long-range field, and it sets where the ions near the interface end up, and so the interface's dipole. Melting eight pairs again in r²SCAN moved their mean barriers by up to 0.7 eV, and the standard errors leave that out.", "A stack has a gap if r²SCAN gives it over 0.3 eV at its one k-point. The others are averaged in, and the mean is unsound if they are the majority.", "By our own rule, a cell is partly crystallised if its cations' strongest Bragg peak is over half a perfect crystal's. Glassy ones have 0.15 to 0.4 of it, and some lie between.", "The hybrid's gaps of these glasses can miss those of real films by about 2 eV either way. Silica's is 9.9 eV against a measured 8.9 (Afanas'ev and Stesmans, 2000)."], "percent_of_stacks_with_a_gap": 80.0, "channel_gap_ev": 0.618, "values": {"electron_barrier_ev": 1.732, "hole_barrier_ev": 4.478, "insulator_gap_ev": 6.829, "density_g_cm3": 4.462, "optical_permittivity": 2.842}, "standard_errors_of_sampling": {"electron_barrier_ev": 0.149, "hole_barrier_ev": 0.167, "insulator_gap_ev": 0.114, "density_g_cm3": 0.145, "optical_permittivity": 0.069}, "standard_deviation_between_stacks_ev": 0.447, "with_the_glass_edges_from": {"r2scan": {"electron_barrier_ev": 0.793, "hole_barrier_ev": 2.646}, "hse06": {"electron_barrier_ev": 1.161, "hole_barrier_ev": 3.433}, "dielectric_dependent_pbe0_at_rest": {"electron_barrier_ev": 1.886, "hole_barrier_ev": 4.547}}, "partly_crystallised_but_counted_with_the_rest": {"stacks": "0 of 10", "cells_of_the_glass": "0 of 6"}, "definitions": "The barrier for holes is the channel's valence edge less the insulator's, and that for electrons is the insulator's conduction edge less the channel's. By our own rule, the glass's valence edge passes over one filled level for every 20 anions, which in oxides usually puts it 0.2 to 0.7 eV under the highest, and with nitrogen can put it further. Its conduction edge passes over up to as many empty levels that are spread over fewer than ten atoms.", "run_times": ["r²SCAN and HSE06 on the channel's crystal in our DFT code (8 atoms): 44 s on 16 vCPUs (Intel Xeon).", "melt, quench and vibrations of the glass with PET-MAD, 6 runs (107 atoms): 1,189 to 2,142 s each on 4 vCPUs (AMD EPYC, Intel Xeon).", "r²SCAN relaxation of the glass in our DFT code, 6 runs (107 atoms): 182 to 937 s each on 16 vCPUs (AMD EPYC, Intel Xeon).", "levels of the glass in our DFT code, once with HSE06 and twice with dielectric-dependent PBE0, 6 runs (107 atoms): 372 to 772 s each on 16 vCPUs (AMD EPYC, Intel Xeon).", "melt and quench of the insulator on the channel with PET-MAD, 10 runs (230 atoms): 1,084 to 1,915 s each on 16 vCPUs (AMD EPYC).", "r²SCAN relaxation of the stack in our DFT code, 10 runs (230 atoms): 247 to 568 s each on 16 vCPUs (Intel Xeon)."]}